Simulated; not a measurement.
{"formula": "LiTaO3", "space_group": "R3c", "property": "sound speeds, the Debye temperature, and rough estimates of the thermal conductivity", "method": {"name": "Christoffel's equation for sound, starting from the crystal as relaxed in r²SCAN+D4", "program": "dft", "run_in": "r²SCAN+D4", "by_quantity": ["Debye temperature, longitudinal speed of sound, transverse speed of sound: r²SCAN+D4, from the elastic constants"], "in_general": "The elastic constants, from strained cells in the ground state's own method, give the speeds and the Debye temperature. Cahill's model gives the conductivity of a glass, and Slack's formula a rough one for the crystal, with no scattering calculated and the anharmonicity guessed from Poisson's ratio. In our test on 51 measured crystals, with r²SCAN's elastic constants, Slack's was typically off by a factor of 2.6, either way. The ground state's own program gives the stresses. Our own scripts fit the elastic constants to them, and apply the published formulas."}, "structure": {"cell": {"a": 5.124, "c": 13.778}, "sites": [["Li", "6a", 0, 0, 0], ["Ta", "6a", 0, 0, 0.2172], ["O", "18b", 0.0459, 0.3438, 0.2861]], "relaxed_in": "r²SCAN+D4", "starting_structure": "a measured one from the Crystallography Open Database"}, "values": {"longitudinal_sound_speed_of_a_polycrystal_in_km/s": 5.91, "shear_sound_speed_of_a_polycrystal_in_km/s": 3.55, "Debye_mean_of_the_sound_speeds_in_km/s": 3.92, "highest_sound_speed_in_any_direction_in_km/s": 6.19, "lowest_sound_speed_in_any_direction_in_km/s": 3.42, "acoustic_impedance_of_a_polycrystal_in_MRayl": 44.4, "Debye_temperature_from_the_elastic_constants_in_K": 534, "least_lattice_thermal_conductivity_at_300_K_by_Cahill's_model_in_W/(m_K)": 1.27, "lattice_thermal_conductivity_at_300_K_by_Slack's_formula_in_W/(m_K)": 19.9}, "notes_on_the_results": {"notes": ["Sound, from the elastic constants by the DFT code's r²SCAN+D4: in a polycrystal 5.91 km/s lengthwise and 3.55 in shear, from a bulk modulus of 136 GPa, a shear modulus of 94.5 GPa and a density of 7.50 g/cm³. Its acoustic impedance is 44.4 MRayl.", "The three waves' speeds in km/s are 5.72, 3.74 and 3.43 along a; 6.19, 3.62 and 3.62 along c. Over all directions they range from 3.42 to 6.19.", "Debye temperature: 534 K, from a mean speed of 3.92 km/s, which is over the single crystal's directions and weights the slowest waves most.", "Cahill's model gives 1.27 W/(m K) at 300 K for the conductivity that its lattice would have as a glass, which is roughly the least that it could have.", "Slack's formula gives 20 W/(m K) at 300 K, for 10 atoms in the primitive cell and a Grüneisen parameter of 1.36, which is only guessed from Poisson's ratio, 0.22. No scattering of phonons was calculated.", "A scan of these strained cells with the program dftd4 found no sharp step in D4."]}, "run_times": {"this_calculation": ["r²SCAN+D4 relaxation in a fixed cell for the elastic constants, 4 runs (10 atoms, 6×6×6 k-mesh): from 8 s (6 steps) to 16 s (5 steps) on 16 vCPUs, summing to 43 s.", "r²SCAN+D4 relaxation in a fixed cell for the elastic constants (10 atoms, 6×6×6 k-mesh, 1 step): 8 s on 4 vCPUs (AMD EPYC).", "dftd4, D4 dispersion coefficients under strain (10 atoms): 1 s on 4 vCPUs (AMD EPYC).", "Together these used 12 vCPU-minutes."]}}